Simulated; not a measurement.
{"material": "amorphous Hf₅₉Si₄₁ oxide", "family": "amorphous high-κ oxides", "design": {"base": "Hf", "second": "Si", "second_percent": 41, "third": null, "third_percent": 0, "fourth": null, "fourth_percent": 0, "nitrogen": 0}, "nominal_atomic_percent": {"Hf": 19.67, "O": 66.67, "Si": 13.67}, "method": "One cell of this glass, which learned potentials quenched from the melt and DFT then relaxed. One cell's values scatter about the glass's. Springs kept the hot anions from pairing. So fast a quench leaves more disorder than a real glass has, and the composition may really crystallise or unmix. VASP then calculated the cells in r²SCAN+rVV10 at one k-point, without spin. A cell counts as relaxed if no force is over 0.15 eV/Å. A learned potential proposes how the ions follow a strain or a field, and directions in which it slides are pinned. That can leave one cell's modulus a fifth too high. The moduli are Voigt's averages, an upper bound. Neighbours are counted within 1.32 times the cation's usual distance to its three nearest anions, and their means are over the cations. The mean bond length averages each kind of bond's median. The formation energy is from the elements' crystals and molecules, whose runs had their own cutoff and k-meshes, with no correction. The electrons' responses are plain r²SCAN's. The spectrum is of independent electrons on a finer mesh, with the empty bands raised by HSE06's shift. Tauc's line is fitted where α is 30,000 to 200,000 per cm, and no gap is given where it ends well below the cells' lowest transitions. The index is at 633 nm, from ε∞ in a finite field, with that spectrum's dispersion.", "check_against_measurements": {"summary": "Against measurements on dense films and bulk glasses of oxides and oxynitrides, this method's mean error, and its root-mean-square error in a change, were: density 1% low and 5% (45 cases); Young's modulus 18% low and 21% (29 cases); index 1% high and 3% (34 cases); dielectric constant κ 3% low and 37% (76 cases); Tauc gap 13% low and 23% (31 cases, and 1 with no value). Over amorphous materials of all sorts, they were 1% high and 2% for 50 bond lengths, and 1% high and 13% for 53 coordination numbers. No formation energy or thermal conductivity was compared.", "properties": {"density": {"bar": "met", "least_change_taken_as_resolved": "12%"}, "Young's modulus": {"bar": "missed, with an error in a change of 21% (23% among films), against a bar of 11% and 64% for predicting no change", "least_change_taken_as_resolved": "26%"}, "refractive index": {"bar": "missed, with an error in a change of 4.1% among films, against a bar of 3.5% and 19% for predicting no change", "least_change_taken_as_resolved": "7%"}, "dielectric constant κ": {"bar": "missed, with an error in a change of 37% (45% among films), against a bar of 15% and 90% for predicting no change", "least_change_taken_as_resolved": "57%"}, "Tauc gap": {"bar": "missed, with an error in a change of 23%, against a bar of 9% and 39% for predicting no change", "least_change_taken_as_resolved": "26%"}, "mean bond length": {"bar": "missed, with an error in a change of 2.7% among films, against a bar of 2% and 22% for predicting no change", "least_change_taken_as_resolved": "4%"}, "mean coordination number": {"bar": "missed, with an error in a change of 13% (15% among films), against a bar of 10% and 69% for predicting no change", "least_change_taken_as_resolved": "17%"}}}, "atoms_in_the_cell": {"Hf": 20, "O": 68, "Si": 14}, "density_g_per_cm3": 6.212, "youngs_modulus_gpa": 92.655, "mean_coordination": 5.353, "mean_bond_length_angstrom": 1.951, "formation_energy_ev_per_atom": -3.352, "static_dielectric_constant": 11.134, "refractive_index": 1.826, "tauc_gap_ev": 5.88, "bulk_modulus_gpa": 79.042, "shear_modulus_gpa": 35.51, "electronic_dielectric_constant": 3.26, "hse06_gap_between_levels_at_gamma_ev": 5.765, "failures": [], "structure_from_the_learned_potential": {"cubic_cell_side_angstrom": 11.06, "positions_angstrom": {"Hf": [[9.289, 0.798, 4.269], [9.153, 5.398, 1.919], [7.988, 3.448, 10.815], [9.366, 8.282, 4.409], [1.538, 1.332, 5.437], [0.722, 4.42, 10.914], [3.799, 4.799, 9.781], [10.312, 8.772, 9.402], [1.428, 5.741, 7.56], [8.726, 0.684, 9.477], [1.158, 0.823, 8.702], [8.576, 5.97, 7.366], [7.104, 6.64, 9.946], [2.795, 4.055, 2.369], [10.999, 1.402, 0.684], [1.565, 9.076, 5.635], [4.668, 7.406, 7.587], [6.135, 4.53, 3.06], [10.05, 3.041, 6.75], [6.818, 7.81, 2.028]], "O": [[8.726, 7.002, 5.751], [7.746, 0.686, 3.067], [0.711, 7.236, 8.947], [9.858, 7.273, 2.595], [9.287, 10.19, 8.114], [0.789, 3.292, 1.603], [7.573, 3.961, 1.628], [8.444, 1.955, 5.779], [9.005, 1.678, 0.156], [6.395, 9.991, 1.461], [4.917, 3.95, 1.392], [10.633, 0.065, 10.068], [10.744, 8.946, 6.423], [7.811, 8.771, 3.326], [4.932, 7.161, 5.633], [1.711, 2.89, 3.78], [10.538, 5.03, 7.405], [0.904, 2.294, 10.215], [10.755, 2.48, 4.866], [1.79, 10.748, 6.675], [5.915, 1.382, 1.289], [10.315, 1.732, 2.68], [7.621, 10.213, 10.162], [0.388, 7.534, 4.622], [8.986, 7.364, 8.903], [10.54, 0.468, 6.058], [0.082, 6.192, 0.771], [1.64, 5.428, 5.617], [2.781, 7.526, 4.376], [1.633, 5.595, 2.975], [7.922, 4.864, 9.4], [4.956, 10.458, 10.247], [6.569, 6.87, 7.941], [3.366, 7.776, 9.442], [2.621, 4.837, 0.461], [4.552, 9.443, 7.788], [3.591, 5.639, 7.906], [5.396, 5.741, 10.291], [3.478, 1.346, 5.263], [5.174, 0.116, 3.507], [0.986, 11.054, 1.526], [3.013, 0.45, 8.989], [9.756, 4.212, 0.233], [1.675, 4.588, 9.156], [1.119, 2.265, 7.176], [10.28, 8.609, 0.263], [4.28, 5.374, 3.626], [6.161, 8.192, 10.986], [1.037, 8.541, 2.124], [8.307, 4.115, 6.653], [5.065, 7.704, 2.937], [7.093, 2.074, 9.532], [5.406, 0.822, 8.091], [4.794, 2.622, 3.352], [10.186, 4.385, 3.277], [8.045, 6.67, 0.67], [8.641, 10.067, 5.427], [1.177, 9.614, 8.981], [4.608, 3.043, 9.452], [3.159, 2.15, 1.405], [6.792, 3.933, 4.727], [10.341, 10.09, 3.449], [2.296, 7.849, 7.133], [9.718, 2.006, 8.355], [1.699, 10.411, 4.051], [7.374, 6.078, 3.018], [6.106, 1.638, 5.435], [6.167, 3.215, 7.326]], "Si": [[4.69, 2.351, 1.652], [2.031, 8.256, 8.769], [6.256, 9.791, 10.87], [6.371, 0.248, 2.418], [4.429, 10.757, 8.721], [10.925, 7.668, 1.407], [5.751, 2.318, 8.575], [0.772, 10.043, 2.733], [0.1, 3.079, 3.27], [9.759, 10.219, 6.578], [4.867, 1.391, 4.508], [7.073, 2.927, 5.967], [1.518, 6.397, 4.332], [4.334, 6.96, 4.155]]}}, "structure_relaxed_by_dft": {"cubic_cell_side_angstrom": 11.053, "positions_angstrom": {"Hf": [[9.29, 0.792, 4.256], [9.146, 5.398, 1.915], [7.979, 3.443, 10.812], [9.355, 8.281, 4.404], [1.545, 1.341, 5.432], [0.717, 4.407, 10.901], [3.784, 4.823, 9.781], [10.31, 8.774, 9.396], [1.432, 5.735, 7.551], [8.708, 0.68, 9.472], [1.134, 0.828, 8.693], [8.582, 5.951, 7.367], [7.128, 6.652, 9.932], [2.8, 4.076, 2.372], [10.984, 1.398, 0.684], [1.582, 9.074, 5.648], [4.667, 7.37, 7.596], [6.131, 4.52, 3.05], [10.059, 3.028, 6.741], [6.808, 7.811, 2.021]], "O": [[8.742, 6.989, 5.75], [7.749, 0.693, 3.053], [0.684, 7.232, 8.923], [9.856, 7.263, 2.601], [9.283, 10.189, 8.111], [0.783, 3.286, 1.602], [7.56, 3.956, 1.629], [8.455, 1.956, 5.77], [8.994, 1.678, 0.15], [6.403, 9.987, 1.452], [4.902, 3.953, 1.384], [10.616, 0.052, 10.067], [10.758, 8.948, 6.442], [7.817, 8.78, 3.304], [4.918, 7.157, 5.641], [1.721, 2.9, 3.772], [10.535, 5.013, 7.403], [0.878, 2.306, 10.202], [10.762, 2.469, 4.85], [1.79, 10.753, 6.685], [5.912, 1.388, 1.277], [10.307, 1.729, 2.668], [7.602, 10.19, 10.134], [0.384, 7.556, 4.62], [8.983, 7.358, 8.909], [10.545, 0.477, 6.058], [0.073, 6.18, 0.772], [1.622, 5.432, 5.603], [2.772, 7.527, 4.38], [1.619, 5.608, 2.959], [7.929, 4.861, 9.396], [4.935, 10.463, 10.262], [6.583, 6.866, 7.924], [3.334, 7.661, 9.475], [2.608, 4.837, 0.466], [4.485, 9.41, 7.846], [3.598, 5.613, 7.874], [5.408, 5.743, 10.247], [3.488, 1.343, 5.259], [5.176, 0.113, 3.498], [0.985, 11.041, 1.52], [2.994, 0.485, 8.998], [9.746, 4.204, 0.236], [1.676, 4.597, 9.152], [1.115, 2.281, 7.17], [10.281, 8.606, 0.268], [4.271, 5.379, 3.615], [6.144, 8.178, 10.974], [1.052, 8.524, 2.13], [8.302, 4.103, 6.652], [5.063, 7.725, 2.952], [7.088, 2.072, 9.512], [5.385, 0.817, 8.089], [4.809, 2.622, 3.341], [10.183, 4.387, 3.274], [8.05, 6.677, 0.672], [8.65, 10.062, 5.421], [1.201, 9.605, 9.002], [4.61, 3.063, 9.446], [3.14, 2.147, 1.409], [6.808, 3.928, 4.711], [10.342, 10.085, 3.447], [2.3, 7.837, 7.146], [9.722, 1.978, 8.342], [1.699, 10.409, 4.06], [7.357, 6.082, 3.009], [6.12, 1.629, 5.429], [6.158, 3.21, 7.309]], "Si": [[4.676, 2.348, 1.638], [2.031, 8.231, 8.787], [6.238, 9.779, 10.861], [6.373, 0.251, 2.407], [4.396, 10.761, 8.737], [10.926, 7.657, 1.411], [5.739, 2.319, 8.564], [0.785, 10.031, 2.733], [0.107, 3.078, 3.254], [9.764, 10.216, 6.579], [4.877, 1.389, 4.502], [7.083, 2.926, 5.96], [1.499, 6.407, 4.32], [4.327, 6.963, 4.156]]}}, "run_times": ["melt and quench on the learned potential PET-MAD-S 1.6 (with VASP's single points, to correct its pressure), 5 runs (99 to 102 atoms): 5,980 to 8,177 s each on 4 vCPUs (AMD EPYC).", "r²SCAN+rVV10 relaxation in VASP, 6 runs (99 to 102 atoms): 258 to 719 s each on 16 vCPUs (AMD EPYC, Intel Xeon).", "r²SCAN response to a field in VASP, 4 runs (102 atoms): 1,196 to 2,881 s each on 16 vCPUs (AMD EPYC, Intel Xeon).", "r²SCAN+rVV10 force constants in VASP, 4 runs (102 atoms): 516 to 762 s each on 16 vCPUs (AMD EPYC, Intel Xeon).", "r²SCAN+rVV10 elastic constants in VASP, 6 runs (99 to 102 atoms): 845 to 1,359 s each on 16 vCPUs (AMD EPYC, Intel Xeon).", "HSE06 levels in VASP, 4 runs (102 atoms): 194 to 267 s each on 16 vCPUs (AMD EPYC, Intel Xeon).", "r²SCAN optical spectrum in VASP, 4 runs (102 atoms): 442 to 910 s each on 16 vCPUs (AMD EPYC, Intel Xeon).", "melt and quench on the learned potential PET-MAD-S 1.6 (102 atoms): 8,624 s on 4 vCPUs (AMD EPYC)."]}